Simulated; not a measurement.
{"property": "formation energy and charge levels of a defect in a 2D semiconductor or insulator", "host": "monolayer ZrSe₂ (1T)", "formula": "ZrSe2", "defect": "an adatom of Al", "symbol": "Al_ad", "series": ["Adatoms on monolayer ZrSe₂, with what is put in changing", "Monolayers with Al as an adatom, with the host changing"], "method": "Plane-wave PAW DFT in our DFT code, on a free-standing monolayer that repeats only in its plane, with no symmetry and no vibrations. r²SCAN+rVV10 made 82 rough relaxations in a cell of 36 sites at one k-point, from different sites, remade bonds, random moves and net spins, and from the lowest neutral shapes among 120 relaxations in the learned potential PET-MAD and in another. r²SCAN+rVV10 relaxed the lowest few at each charge in the main cell of 108 sites at Γ, and HSE06, which has no dispersion here, relaxed the lowest few of those, and each charge's shape at the next. r²SCAN+rVV10 also tried HSE06's lowest. rev-vdW-DF2 relaxed only r²SCAN+rVV10's lowest, or failing that HSE06's. Each of these three functionals has its own lattice, which is held. Forces were brought under 0.025 eV/Å. The charges from −2 to +2 were tried. The screened hybrid is a single point on HSE06's structure. It is r²SCAN with a share of exact exchange that follows the sheet's calculated screening, from 7% at short range to 100% at long range. Spin–orbit coupling is only in the values that name it, which are single points with any moment along the normal. Each listed charge's lowest state in the main cell was tested by our DFT code's search for lower electronic states. A charged cell is corrected to a lone defect by our own form of the dielectric-slab correction (after Komsa and others, Phys. Rev. X 4, 031044), with r²SCAN+rVV10's static polarisabilities and the far atoms' potentials.", "lab_check_and_known_error": "This kind missed its lab check for levels, sites and ionisation energies, and passed it for the type of doping. The levels were measured by tunnelling in Mo and W dichalcogenides on substrates, while these sheets are free, and are themselves uncertain by 0.1 to 0.35 eV. With spin–orbit shifts added, HSE06's one-electron levels missed 21 measured depths by 0.30 eV on average (14% of the gap, against a mark of 10%), mostly by being shallower, and ordered 87% of clearly different pairs rightly. Its charge transition levels missed 12 by 0.29 eV (15%), the screened hybrid's by 0.27 (14%), and both ordered only 55% rightly. HSE06 had the measured type of doping in 24 of 26 cases, and the site, shape or spin in 10 of 14, some of them measured on thicker crystals, and two hosts' ionisation energies missed by 3% on average. Before doubtful measurements were set aside those were 25 of 29, 10 of 15 and, for three hosts, 6%. No formation energy was checked against a measurement. In r²SCAN+rVV10, and mostly in Mo and W dichalcogenides, a cell about twice as large moved formation energies and levels by 0.02 eV on average (under 1% of the mean energy or gap), though a shallow carrier's can move by 0.2. In that functional VASP repeated 49 formation energies to 0.02 eV on average (0.7% of their mean size), and 99 levels to under 0.01 eV (0.3% of the gap). In 59 cases from across this kind, a search with three times the starts found an HSE06 state that was over 0.1 eV lower (4% of a typical gap) at 10 of 195 charges, by up to 0.85 eV, though at none in a Mo or W dichalcogenide.", "definitions": "A defect counts as named while its guests stay near their sites and no other atom leaves its own by most of a bond. Other defects of the same atoms, such as swaps, weren't searched in full. Charge transition levels are thermodynamic, between the lowest shapes and spins found at each charge, and include the weakly screened energy of charging a sheet in vacuum. Of the band gaps, only the screened hybrid's and G₀W₀'s have that energy too, so a level just beyond another method's edge (a negative depth) can be inside a free sheet's gap. The screened hybrid's depths can be a few tenths of an eV too large, as its gap is mostly wider than G₀W₀'s and lacks spin–orbit coupling. A substrate or a dielectric would narrow the gap, and make donors and acceptors shallower. A carrier spreads over the cell if its mean weight on the outer half of the atoms is over 60% of that on all. A charge that is only such a carrier isn't counted, and a method that doesn't hold a charge has no value for its levels. A defect that is positive at mid-gap acts as a donor, and one that is negative as an acceptor, while a neutral one may still be a deep trap. There two charges are given where a level lies within 0.1 eV, and a neutral defect's spread carrier counts as given up. The screening length is 2π times the in-plane polarisability. One-electron levels are Kohn–Sham eigenvalues above that method's valence band, aligned by the far atoms with no charge correction. They're among the ten bands on either side of the last filled one, less those that spread over the cell. Without spin or spin–orbit coupling each holds two electrons. HSE06's solid reservoirs have r²SCAN+rVV10's cells, which are scaled to its own minimum unless they hold layers, chains or molecules. In a limit that is rich in one of the host's elements, the monolayer sets the other's, and no further compound is considered. A method in which the monolayer is unstable against its elements has no such limits. Heights count from the bent sheet, and nearest atoms are in Å from the defect's middle, with z along the normal. Moments are Hirshfeld's. A small v is a vacancy.", "notes": ["At the charge -1, r²SCAN+rVV10 didn't hold a further electron at the defect.", "At the charge -2, r²SCAN+rVV10 didn't hold a further electron at the defect.", "The charge +3 wasn't tried, and may be stable too."], "host_values": {"lattice_constants_Å": {"HSE06": [3.792], "r²SCAN+rVV10": [3.793], "rev-vdW-DF2": [3.777]}, "bonds_in_HSE06_Å": {"Zr–Se": [2.69]}, "band_gap_eV": {"HSE06": 1.21, "screened hybrid": 1.82, "r²SCAN+rVV10": 0.84, "rev-vdW-DF2": 0.46, "r²SCAN+rVV10 with spin–orbit coupling": 0.69, "G₀W₀ from r²SCAN, on HSE06's structure": 1.74}, "valence_band_from_the_vacuum_eV": {"HSE06": -6.18, "screened hybrid": -6.5, "r²SCAN+rVV10": -5.99, "rev-vdW-DF2": -5.76, "r²SCAN+rVV10 with spin–orbit coupling": -5.83}, "static_screening_length_in_r²SCAN+rVV10_Å": 169.1, "carriers_trapped_by_the_perfect_sheet": {"about": "In the same cells and methods, the sheet with no defect was searched for a pair of holes or of electrons that traps itself, from joined atoms and broken bonds, and in HSE06 for a single carrier, from a few distortions. A positive depth means that they are lower trapped than in the band, and a negative one that the state is metastable. No barrier to trapping was calculated, and none of this was checked against a measurement.", "states": [{"carriers": "two holes", "structure_in_HSE06": "Of the host's atoms, these have drawn together: Se–Se from 3.79 to 2.39 Å. Of the host's atoms, these have drawn apart: Se–Zr from 2.69 to 3.69 Å (×2). The sheet bends by 0.3 Å across the cell.", "transition": "(+2/0)", "above_the_valence_band_eV": {"HSE06": -0.48, "screened hybrid": -0.25, "r²SCAN+rVV10": -0.73}}]}, "formation_energy_eV_per_formula_unit": {"HSE06": -4.71, "r²SCAN+rVV10": -4.49, "rev-vdW-DF2": -3.9}}, "formation_energy_when_neutral_eV": {"caution": "Some of these results are doubtful; see the notes after them.", "from fcc Al": {"HSE06": 1.09, "r²SCAN+rVV10": 1.1, "rev-vdW-DF2": 0.62}, "notes_on_the_results": {"caution": ["A carrier spreads over the cell, so this value depends on the cell's size. In r²SCAN+rVV10 it moves by +0.08 eV from Γ to the zone's boundary."]}}, "energy_released_as_the_free_neutral_atom_joins_the_sheet_eV": {"HSE06": 2.34, "r²SCAN+rVV10": 2.64, "rev-vdW-DF2": 2.73}, "charge_with_the_Fermi_level_at_mid_gap": {"HSE06": "+1", "screened hybrid": "+1", "r²SCAN+rVV10": "+1", "rev-vdW-DF2": "+1"}, "charges_stable_within_the_gap": {"HSE06": [2, 1, 0], "screened hybrid": [2, 1, 0]}, "charge_transition_levels": [{"transition": "(+2/+1)", "from_the_vacuum_eV": {"HSE06": -5.88, "screened hybrid": -5.77, "r²SCAN+rVV10": -5.76, "rev-vdW-DF2": -6.04, "r²SCAN+rVV10 with spin–orbit coupling": -5.76}, "above_the_valence_band_eV": {"HSE06": 0.3, "screened hybrid": 0.72, "r²SCAN+rVV10": 0.22, "rev-vdW-DF2": -0.28, "r²SCAN+rVV10 with spin–orbit coupling": 0.07}, "below_the_conduction_band_eV": {"HSE06": 0.91, "screened hybrid": 1.1, "r²SCAN+rVV10": 0.62, "rev-vdW-DF2": 0.73, "r²SCAN+rVV10 with spin–orbit coupling": 0.62}}, {"transition": "(+1/0)", "caution": "Some of these results are doubtful; see the notes after them.", "from_the_vacuum_eV": {"HSE06": -5.18, "screened hybrid": -5.22, "r²SCAN+rVV10": -5.33, "rev-vdW-DF2": -5.47, "r²SCAN+rVV10 with spin–orbit coupling": -5.32}, "above_the_valence_band_eV": {"HSE06": 1.0, "screened hybrid": 1.28, "r²SCAN+rVV10": 0.66, "rev-vdW-DF2": 0.29, "r²SCAN+rVV10 with spin–orbit coupling": 0.51}, "below_the_conduction_band_eV": {"HSE06": 0.21, "screened hybrid": 0.54, "r²SCAN+rVV10": 0.18, "rev-vdW-DF2": 0.17, "r²SCAN+rVV10 with spin–orbit coupling": 0.18}, "notes_on_the_results": {"caution": ["A carrier spreads over the cell, so this is a shallow, band-like level whose depth is mostly set by the cell's size, above all in the screened hybrid. In r²SCAN+rVV10 it moves by +0.06 eV from Γ to the zone's boundary."]}}], "agreement_of_the_methods": "HSE06, r²SCAN+rVV10 and rev-vdW-DF2 agree on the sign of the formation energy from the elements, and span 0.48 eV, or 44% of the largest. HSE06, screened hybrid, r²SCAN+rVV10 and rev-vdW-DF2 agree on its charge at mid-gap. From the vacuum, the 4 functionals' (+2/+1) levels span 0.28 eV, or 23% of HSE06's gap. From the vacuum, the 4 functionals' (+1/0) levels span 0.29 eV, or 24% of HSE06's gap.", "states": [{"charge": 2, "method": "HSE06", "net_spin_μB": 1, "structure": "One Al lies 1.15 Å beyond the sheet's outer plane of atoms, in line with a site of Se on the sheet's far side along the normal, with 3 Se at 2.43 Å.", "largest_moments_μB": ["Al 0.55", "Se 0.07", "Se 0.07", "Se 0.07"], "Bader_charges_e": ["Al +1.64"], "one_electron_levels_in_the_gap_eV": {"HSE06": ["0.14: up, filled, 47% on Se, 42% on Al, 11% on Zr"], "r²SCAN+rVV10 with spin–orbit coupling": []}, "charge_correction_eV": 1.75, "nearest_atoms": ["Al 0.00 0.00 2.64", "Se 1.88 1.08 1.55", "Se 0.00 -2.17 1.55", "Se -1.88 1.08 1.55", "Zr 1.96 -1.13 -0.16", "Zr 0.00 2.26 -0.16", "Zr -1.96 -1.13 -0.16"], "next_states_found": [{"higher_by_eV": {"HSE06": 0.02}, "net_spin_μB": 1, "structure": "One Al lies 1.25 Å beyond the sheet's outer plane of atoms, in line with a site of Zr along the normal, with 3 Se at 2.46 Å and 1 Zr at 3.17 Å. The sheet bends by 0.2 Å across the cell."}]}, {"charge": 1, "method": "HSE06", "net_spin_μB": 0, "structure": "One Al lies 1.69 Å beyond the sheet's outer plane of atoms, in line with a site of Se on the sheet's far side along the normal, with 3 Se at 2.73 Å.", "Bader_charges_e": ["Al +0.94"], "one_electron_levels_in_the_gap_eV": {"HSE06": [], "r²SCAN+rVV10 with spin–orbit coupling": []}, "charge_correction_eV": 0.47, "nearest_atoms": ["Al 0.00 0.00 3.20", "Se 1.87 1.09 1.53", "Se -0.01 -2.17 1.53", "Se -1.89 1.09 1.53", "Zr 1.91 -1.11 -0.10", "Zr -0.01 2.22 -0.10", "Zr -1.93 -1.11 -0.10"], "next_states_found": [{"higher_by_eV": {"HSE06": 0.05}, "net_spin_μB": 0, "structure": "One Al lies 1.80 Å beyond the sheet's outer plane of atoms, in line with a site of Zr along the normal, with 3 Se at 2.79 Å and 1 Zr at 3.58 Å. The sheet bends by 0.1 Å across the cell."}, {"higher_by_eV": {"HSE06": 0.45}, "net_spin_μB": 2, "structure": "One Al lies 1.12 Å beyond the sheet's outer plane of atoms, in line with a site of Se on the sheet's far side along the normal, with 3 Se at 2.42 Å."}]}, {"charge": 0, "method": "HSE06", "net_spin_μB": 1, "structure": "One Al lies 1.64 Å beyond the sheet's outer plane of atoms, in line with a site of Se on the sheet's far side along the normal, with 3 Se at 2.70 Å.", "Bader_charges_e": ["Al +0.95"], "electrons_spread_over_the_cell": 1, "one_electron_levels_in_the_gap_eV": {"HSE06": [], "r²SCAN+rVV10 with spin–orbit coupling": []}, "nearest_atoms": ["Al 0.00 0.00 3.15", "Se 1.87 1.09 1.54", "Se 0.00 -2.17 1.54", "Se -1.89 1.09 1.54", "Zr 1.91 -1.10 -0.10", "Zr -0.01 2.22 -0.09", "Zr -1.93 -1.10 -0.09"], "next_states_found": [{"higher_by_eV": {"HSE06": 0.05}, "net_spin_μB": 1, "structure": "One Al lies 1.76 Å beyond the sheet's outer plane of atoms, in line with a site of Zr along the normal, with 3 Se at 2.76 Å and 1 Zr at 3.54 Å."}, {"higher_by_eV": {"HSE06": 0.44}, "net_spin_μB": 3, "structure": "One Al lies 1.09 Å beyond the sheet's outer plane of atoms, in line with a site of Se on the sheet's far side along the normal, with 3 Se at 2.41 Å and 3 Zr at 3.54 Å."}]}], "lowest_neutral_shapes_of_the_search": [{"method": "r²SCAN+rVV10, roughly, in the small cell", "above_the_lowest_eV": 0.0, "net_spin_μB": 1, "structure": "One Al lies 1.59 Å beyond the sheet's outer plane of atoms, in line with a site of Se on the sheet's far side along the normal, with 3 Se at 2.67 (×2) and 2.68 Å."}, {"method": "r²SCAN+rVV10, roughly, in the small cell", "above_the_lowest_eV": 0.06, "net_spin_μB": 1, "structure": "One Al lies 1.74 Å beyond the sheet's outer plane of atoms, in line with a site of Zr along the normal, with 3 Se at 2.73 (×2) and 2.76 Å and 1 Zr at 3.49 Å."}], "run_times": ["r²SCAN+rVV10 single point in our DFT code (36 atoms): 15 s on 4 vCPUs (AMD EPYC).", "r²SCAN+rVV10 rough relaxations of the search, up to eight in turn, in our DFT code, 13 runs (37 atoms): 199 to 4,656 s each on 4 vCPUs (AMD EPYC, Intel Xeon).", "relaxations with a learned potential, and not DFT (37 atoms): 12 s on one shared H100.", "relaxations with the learned potential PET-MAD, and not DFT (37 atoms): 48 s on 16 vCPUs (Intel Xeon).", "r²SCAN+rVV10 single point in our DFT code, 5 runs (108 to 109 atoms): 42 to 251 s each on 16 vCPUs (AMD EPYC, Intel Xeon).", "r²SCAN+rVV10 relaxation in our DFT code, 12 runs (109 atoms): 70 to 638 s each on 16 vCPUs (AMD EPYC, Intel Xeon).", "HSE06 single point in our DFT code (108 atoms): 16 s on one H200.", "HSE06 relaxation in our DFT code, 2 runs (109 atoms): 377 to 526 s each on 16 vCPUs (AMD EPYC, Intel Xeon).", "HSE06 relaxation in our DFT code, 5 runs (109 atoms): 12 to 20 s each on one H200.", "HSE06 relaxation in our DFT code, 3 runs (109 atoms): 19 to 21 s each on one H100.", "HSE06 search for a lower electronic state in our DFT code, 5 runs (109 atoms): 36 to 59 s each on one H100.", "r²SCAN+rVV10 search for a lower electronic state in our DFT code, 6 runs (109 atoms): 223 to 437 s each on 16 vCPUs (AMD EPYC, AMD EPYC 9R45, Intel Xeon).", "screened hybrid single point in our DFT code (108 atoms): 32 s on one H200.", "screened hybrid single point with a search for a lower electronic state in our DFT code (109 atoms): 105 s on one H100.", "rev-vdW-DF2 single point in our DFT code (108 atoms): 57 s on 16 vCPUs (AMD EPYC).", "rev-vdW-DF2 relaxation with a search for a lower electronic state in our DFT code, 3 runs (109 atoms): 68 to 449 s each on 16 vCPUs (AMD EPYC, Intel Xeon).", "r²SCAN+rVV10 spin–orbit single point in our DFT code (108 atoms): 15 s on one H200.", "r²SCAN+rVV10 spin–orbit single point with a search for a lower electronic state in our DFT code (109 atoms): 38 s on one H100.", "HSE06 search for a lower electronic state in our DFT code, in which at least one calculation stopped for want of memory, 2 runs (109 atoms): 2,446 to 2,928 s each on 16 vCPUs (Intel Xeon).", "screened hybrid single point with a search for a lower electronic state in our DFT code, 2 runs (109 atoms): 48 to 160 s each on one H200.", "r²SCAN+rVV10 spin–orbit single point with a search for a lower electronic state in our DFT code, 2 runs (109 atoms): 20 to 39 s each on one H200.", "HSE06 search for a lower electronic state in our DFT code (109 atoms): 49 s on one H200."]}